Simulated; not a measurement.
{"formula": "YScAl2", "space_group": "P4/mmm", "property": "plasma frequency and Fermi velocity", "method": {"name": "r²SCAN", "program": "The DFT code and BoltzTraP2 26.3.1", "known_error": "In our tests on 28 metals, its plasma frequencies missed the measured ones by 13% in the median and were mostly too high, most of all in the magnets Fe and FeSn, at 1.7 and 2.6 times the measured."}, "notes": ["BoltzTraP2 interpolated the bands from 3780 irreducible k-points. The sums over the Fermi surface are at 300 K, without spin–orbit coupling. The plasma frequency is Drude's, unscreened. All electrons are taken to have one mean free path λ, which isn't calculated. Correlations that make electrons heavier are left out."], "values": {"plasma_frequency_eV": 3.67, "rms_fermi_velocity_1e5_m_per_s": 5.32, "resistivity_times_mean_free_path_1e-16_ohm_m2": 20.5}, "structure": {"cell": {"a": 3.496, "c": 6.95}, "sites": [["Y", "1a", 0, 0, 0], ["Sc", "1b", 0, 0, 0.5], ["Al", "2h", 0.5, 0.5, 0.2749]], "relaxed_in": "r²SCAN", "starting_structure": "a calculated one from the Alexandria database"}, "ground_state": {"method": "r²SCAN", "program": "dft", "energy_above_hull_meV_per_atom": 35, "magnetic_order": "none"}, "notes_on_the_results": {"notes": ["On their own k-mesh, these sums have 0.39 states per eV and atom at the Fermi level."]}, "run_times": {"this_property": ["r²SCAN single point with band energies, 7 runs (4 atoms, 512 k-points): from 7 s (bands at 105 k-points) to 12 s (bands at 320 k-points) on 4 vCPUs (AMD EPYC), summing to 65 s.", "r²SCAN single point with band energies, 2 runs (4 atoms, 512 k-points): 5 s (bands at 1,372 k-points) and 12 s (bands at 3,780 k-points) on 16 vCPUs (AMD EPYC).", "BoltzTraP2, band interpolation and Boltzmann transport, 4 runs (4 atoms, 4 bands): from 5 s (105 irreducible k-points) to 15 s (1,372 irreducible k-points) on 4 vCPUs (AMD EPYC), summing to 32 s.", "BoltzTraP2, band interpolation and Boltzmann transport (4 atoms, 4 bands, 3,780 irreducible k-points): 65 s on 32 vCPUs (Intel Xeon).", "Together these used 46 vCPU-minutes."]}}